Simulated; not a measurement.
{"formula": "Cu2ScAlO4", "space_group": "P-3m1", "property": "lattice thermal conductivity", "of": {"temperature_K": 300}, "method": {"name": "the phonons' Boltzmann equation with three-phonon, four-phonon and isotope scattering, and wave-like tunnelling between branches, on forces from r²SCAN", "program": "The DFT code, phono3py 4.13 and FourPhonon 1.3, with our own scripts for the force constants", "known_error": "In our test of r²SCAN near 300 K on 44 crystals that are bonded in three dimensions, it lay typically 13% above single crystals' measured values and 50% above polycrystals', and one in ten was off by a factor of 2."}, "notes": ["The conductivity is a mean over directions, for the perfect lattice as it is at 0 K, whether or not that survives to this temperature.", "The force constants were fitted to the forces in 108 randomly displaced supercells, with Born charges found by perturbation theory with r²SCAN.", "The strongest bonds set the cubic forces' share, which says little of a loosely held atom.", "The carriers' medians are weighted by the heat that each mode carries, and that of the free path needn't be the product of the other two. These medians follow whichever modes still carry the heat, so more scattering can raise them.", "Branches are counted from the lowest at each wavevector.", "The phonons' mesh has 1,445 wavevectors, and a listed mode's share of the heat is that of all its equivalent wavevectors together. The modes nearest Γ also stand for the longer waves that the mesh misses, so their shares, and those of the lowest frequencies, depend on the mesh.", "Tunnelling between branches is in the conductivity, and is left out of the shares of the heat and of the medians.", "The grains' walls are taken to scatter every phonon. The values by axis within one grain include tunnelling.", "The crystal is taken as perfectly ordered, and any mixing of its elements on one kind of site, as in a solid solution, would usually lower the conductivity, and greatly if their masses differ widely.", "An element's sites are numbered in the order in which the structure lists them.", "Wavevectors q are in the reciprocal axes of the conventional cell.", "The remaining notes are on the crystal's structure and ground state.", "r²SCAN binds monovalent Cu in oxides too weakly against divalent Cu and the metal, by about 0.1 eV for each Cu atom in our test against measurement. So it makes Cu₂O unstable against CuO and Cu, though the real one is stable.", "r²SCAN puts Cu's and Ag's filled d levels too high, so such a compound's gap is typically 0.8 to 1.5 eV too narrow, and can close."], "values": {"conductivity_W_per_m_K": 18, "conductivity_by_axis_W_per_m_K": {"a": 15, "b": 15, "c": 25}, "isotopically_pure_conductivity_W_per_m_K": 18, "conductivity_in_100_nm_grains_W_per_m_K": 11, "conductivity_by_axis_within_one_100_nm_grain_W_per_m_K": {"a": 10, "b": 10, "c": 13}, "frequency_below_which_heat_is_carried_in_100_nm_grains_cm-1": {"50%": 147, "90%": 356}, "percent_of_heat_by_the_lowest_three_branches_in_100_nm_grains": 23, "lattice_thermal_diffusivity_mm2_per_s": 6.5, "isochoric_heat_capacity_MJ_per_m3_K": 2.77, "heat_carriers": {"median_free_path_nm": 48, "median_speed_km_per_s": 4.1, "median_lifetime_ps": 11, "percent_of_heat_capacity_that_carries_half_the_heat": 1.5}, "frequency_below_which_heat_is_carried_cm-1": {"50%": 98, "90%": 294}, "percent_of_heat_by_frequency_cm-1": {"0 to 50": 18, "50 to 100": 32, "100 to 150": 17, "150 to 200": 9, "200 to 250": 9, "250 to 300": 6, "300 to 350": 3, "350 to 400": 2, "over 400": 4}, "percent_of_heat_by_branch": {"1": 16, "2": 13, "3": 9, "4": 5, "5": 20, "6": 6, "7 to 24": 30}, "modes_that_carry_the_most_heat": [{"branch": 5, "at": "q = (0, 0, 1/5)", "equivalent_wavevectors": 2, "frequency_cm-1": 59, "speed_km_per_s": 9.9, "lifetime_ps": 92, "percent_of_heat": 5.0}, {"branch": 1, "at": "q = (1/17, 0, 0)", "equivalent_wavevectors": 6, "frequency_cm-1": 18, "speed_km_per_s": 2.5, "lifetime_ps": 280, "percent_of_heat": 3.8}, {"branch": 3, "at": "q = (1/17, 0, 1/5)", "equivalent_wavevectors": 6, "frequency_cm-1": 66, "speed_km_per_s": 7.8, "lifetime_ps": 32, "percent_of_heat": 3.3}, {"branch": 2, "at": "q = (1/17, 1/17, 1/5)", "equivalent_wavevectors": 12, "frequency_cm-1": 56, "speed_km_per_s": 4.8, "lifetime_ps": 38, "percent_of_heat": 2.4}, {"branch": 2, "at": "q = (0, 0, 1/5)", "equivalent_wavevectors": 2, "frequency_cm-1": 15, "speed_km_per_s": 2.6, "lifetime_ps": 580, "percent_of_heat": 2.0}, {"branch": 1, "at": "q = (0, 0, 1/5)", "equivalent_wavevectors": 2, "frequency_cm-1": 15, "speed_km_per_s": 2.6, "lifetime_ps": 580, "percent_of_heat": 2.0}, {"branch": 3, "at": "q = (0, 1/17, 1/5)", "equivalent_wavevectors": 6, "frequency_cm-1": 67, "speed_km_per_s": 7.6, "lifetime_ps": 21, "percent_of_heat": 2.0}, {"branch": 2, "at": "q = (0, 1/17, 1/5)", "equivalent_wavevectors": 6, "frequency_cm-1": 44, "speed_km_per_s": 4.3, "lifetime_ps": 39, "percent_of_heat": 1.2}], "heat_capacity_weighted_anharmonic_linewidth_percent_of_frequency": 2.0, "cubic_forces_at_classical_thermal_displacements_percent_of_harmonic": 17, "four_phonon_percent_of_heat_carrying_phonons_scattering": 13, "tunnelling_percent_of_conductivity": 2}, "structure": {"cell": {"a": 3.029, "c": 11.388}, "sites": [["Cu", "2d", "1/3", "2/3", 0.257], ["Sc", "1a", 0, 0, 0], ["Al", "1b", 0, 0, 0.5], ["O", "2d", "1/3", "2/3", 0.0964], ["O", "2d", "1/3", "2/3", 0.4197]], "relaxed_in": "r²SCAN", "starting_structure": "a calculated one from the Open Quantum Materials Database"}, "ground_state": {"method": "r²SCAN", "program": "dft", "energy_above_hull_meV_per_atom": 83, "magnetic_order": "none"}, "notes_on_the_results": {"notes": ["The conductivity would be 22% higher without four-phonon scattering, and 1% lower in the relaxation-time approximation.", "Our own correction for the longest sound waves, which phono3py's mesh samples poorly, gives 9% of the conductivity.", "By the fitted force constants, the lowest optical mode at Γ is 64 cm⁻¹, moving the atoms mostly perpendicular to c, with 44% of its kinetic energy on O (23% on O2 and 21% on O1), 33% on Sc and 21% on Al; and the lowest mode of the waves that double the cell, at A, is 37 cm⁻¹, moving the atoms mostly perpendicular to c, with 41% of its kinetic energy on Sc, 31% on Cu and 28% on O (28% on O1). Under 40 cm⁻¹ the fit can be off by tens of cm⁻¹, and can hide a weak instability. A mode can be low because its atoms are heavy, so these shares needn't show which atom is held most loosely.", "A separate calculation of its harmonic spectrum, by frozen waves, found no imaginary mode at its own wavevectors."]}, "run_times": {"this_property": ["Drawing of randomly displaced supercells: 1 s on 4 vCPUs (Intel Xeon).", "r²SCAN single point, 110 runs: from 8 s (24 atoms, 9 k-points) to 27 s (40 atoms, 12 k-points) on 4 vCPUs (AMD EPYC), summing to 26 min.", "r²SCAN single point, 2 runs (40 atoms, 24 k-points): 14 to 15 s each on 16 vCPUs (AMD EPYC).", "r²SCAN DFPT permittivity and Born charges with their ground state (8 atoms, 225 k-points, further k-points of its own for the field's response): 10 s on 16 vCPUs (AMD EPYC).", "phono3py and FourPhonon, phonon Boltzmann transport with three-phonon scattering and randomly sampled four-phonon processes, after a fit of force constants to given forces (8 atoms, 1,445 three-phonon q-points): 8.2 min on 16 vCPUs (AMD EPYC).", "Together these used 4.1 vCPU-hours."]}}